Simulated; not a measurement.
{"material": "amorphous Zn₅₀Ga₂₃Zr₁₆Al₁₁ oxide", "family": "amorphous oxide semiconductors", "design": {"base": "Zn", "second": "Al", "second_percent": 11, "third": "Ga", "third_percent": 23, "fourth": "Zr", "fourth_percent": 16}, "nominal_atomic_percent": {"Al": 4.72, "Ga": 9.87, "O": 57.08, "Zn": 21.46, "Zr": 6.87}, "method": "One cell of this glass, which learned potentials quenched from the melt and DFT then relaxed. One cell's values scatter about the glass's. Springs kept the hot anions from pairing. So fast a quench leaves more disorder than a real glass has, and the composition may really crystallise or unmix. VASP then calculated the cells in r²SCAN+rVV10 at one k-point, without spin. A cell counts as relaxed if no force is over 0.15 eV/Å. A learned potential proposes how the ions follow a strain or a field, and directions in which it slides are pinned. That can leave one cell's modulus a fifth too high. The moduli are Voigt's averages, an upper bound. Neighbours are counted within 1.32 times the cation's usual distance to its three nearest anions, and their means are over the cations. The mean bond length averages each kind of bond's median. The formation energy is from the elements' crystals and molecules, whose runs had their own cutoff and k-meshes, with no correction. The electrons' responses are plain r²SCAN's. The spectrum is of independent electrons on a finer mesh, with the empty bands raised by HSE06's shift. Tauc's line is fitted where α is 30,000 to 200,000 per cm, and no gap is given where it ends well below the cells' lowest transitions. The index is at 633 nm, from ε∞ in a finite field, with that spectrum's dispersion.", "check_against_measurements": {"summary": "Against measurements on dense films and bulk glasses of oxides and oxynitrides, this method's mean error, and its root-mean-square error in a change, were: density 1% low and 5% (45 cases); Young's modulus 18% low and 21% (29 cases); index 1% high and 3% (34 cases); dielectric constant κ 3% low and 37% (76 cases); Tauc gap 13% low and 23% (31 cases, and 1 with no value). Over amorphous materials of all sorts, they were 1% high and 2% for 50 bond lengths, and 1% high and 13% for 53 coordination numbers. No formation energy or thermal conductivity was compared.", "properties": {"density": {"bar": "met", "least_change_taken_as_resolved": "12%"}, "Young's modulus": {"bar": "missed, with an error in a change of 21% (23% among films), against a bar of 11% and 64% for predicting no change", "least_change_taken_as_resolved": "26%"}, "refractive index": {"bar": "missed, with an error in a change of 4.1% among films, against a bar of 3.5% and 19% for predicting no change", "least_change_taken_as_resolved": "7%"}, "dielectric constant κ": {"bar": "missed, with an error in a change of 37% (45% among films), against a bar of 15% and 90% for predicting no change", "least_change_taken_as_resolved": "57%"}, "mean bond length": {"bar": "missed, with an error in a change of 2.7% among films, against a bar of 2% and 22% for predicting no change", "least_change_taken_as_resolved": "4%"}, "mean coordination number": {"bar": "missed, with an error in a change of 13% (15% among films), against a bar of 10% and 69% for predicting no change", "least_change_taken_as_resolved": "17%"}}}, "atoms_in_the_cell": {"Al": 5, "Ga": 9, "O": 56, "Zn": 21, "Zr": 7}, "density_g_per_cm3": 5.081, "youngs_modulus_gpa": 90.107, "mean_coordination": 4.571, "mean_bond_length_angstrom": 1.969, "formation_energy_ev_per_atom": -2.301, "bulk_modulus_gpa": 96.297, "shear_modulus_gpa": 33.521, "failures": [], "structure_from_the_learned_potential": {"cubic_cell_side_angstrom": 10.682, "positions_angstrom": {"Al": [[2.436, 0.535, 3.84], [0.974, 8.374, 8.414], [7.917, 4.435, 4.968], [4.528, 1.809, 8.359], [9.408, 1.031, 1.406]], "Ga": [[10.411, 6.054, 5.297], [6.512, 10.116, 8.043], [6.088, 2.504, 3.111], [9.619, 2.708, 7.235], [1.63, 2.211, 9.099], [6.577, 8.472, 0.155], [3.379, 4.689, 8.736], [8.295, 3.564, 10.129], [9.417, 10.408, 7.043]], "O": [[10.072, 5.315, 3.642], [7.09, 10.049, 9.834], [2.305, 8.704, 9.562], [4.79, 1.327, 10.042], [3.09, 0.137, 5.443], [7.88, 9.325, 7.115], [10.402, 10.577, 0.5], [8.812, 5.502, 6.161], [7.514, 3.688, 3.376], [5.672, 6.982, 10.168], [9.814, 7.841, 5.485], [8.458, 7.979, 10.667], [4.315, 3.437, 7.786], [5.224, 3.388, 1.431], [1.38, 9.868, 3.434], [6.597, 3.985, 9.442], [0.917, 5.486, 6.56], [9.241, 3.036, 5.462], [6.047, 0.902, 1.974], [7.081, 8.679, 4.637], [1.907, 2.147, 0.204], [3.901, 5.195, 10.437], [3.354, 4.879, 5.442], [8.34, 1.908, 0.241], [6.73, 1.236, 4.511], [3.229, 0.954, 2.354], [0.214, 6.939, 9.139], [1.734, 8.422, 6.789], [4.364, 7.552, 5.38], [0.023, 5.017, 1.0], [2.477, 7.2, 1.472], [10.476, 7.76, 1.85], [1.457, 6.924, 4.355], [8.029, 4.911, 0.721], [8.648, 10.507, 2.493], [5.757, 0.995, 7.441], [0.502, 1.879, 7.693], [10.407, 9.631, 8.385], [4.61, 3.136, 4.039], [10.139, 2.34, 2.358], [8.482, 1.265, 7.543], [4.909, 9.389, 3.467], [6.822, 8.397, 2.031], [1.699, 4.052, 8.898], [10.463, 0.101, 5.596], [4.597, 9.13, 0.275], [1.511, 1.937, 4.521], [6.897, 6.676, 7.602], [2.172, 4.385, 2.668], [6.762, 3.775, 6.22], [3.451, 6.441, 8.102], [9.263, 4.0, 8.578], [6.921, 6.117, 4.618], [5.155, 6.091, 2.199], [4.882, 9.171, 7.899], [2.904, 1.018, 8.302]], "Zn": [[0.247, 5.209, 8.348], [2.43, 3.543, 4.48], [5.216, 7.241, 8.081], [7.308, 4.823, 7.794], [9.273, 9.568, 9.927], [10.232, 1.808, 4.325], [1.0, 3.312, 1.398], [4.106, 4.546, 2.725], [1.614, 0.887, 6.44], [8.757, 8.502, 1.974], [7.08, 1.83, 6.269], [4.303, 10.183, 1.833], [0.707, 9.513, 1.738], [4.892, 3.85, 5.871], [0.649, 8.997, 5.024], [6.556, 1.072, 0.096], [3.752, 2.121, 0.88], [9.827, 6.56, 0.067], [3.993, 9.343, 6.068], [9.086, 4.219, 2.302], [3.655, 10.111, 9.325]], "Zr": [[6.824, 10.286, 3.435], [3.487, 7.332, 10.547], [2.6, 6.619, 6.043], [0.998, 6.175, 2.483], [7.901, 7.435, 6.017], [5.911, 5.056, 0.441], [5.625, 7.415, 3.695]]}}, "structure_relaxed_by_dft": {"cubic_cell_side_angstrom": 10.625, "positions_angstrom": {"Al": [[2.423, 0.718, 3.851], [0.942, 8.3, 8.317], [7.909, 4.395, 5.002], [4.45, 1.814, 8.289], [9.399, 1.033, 1.37]], "Ga": [[10.418, 6.094, 5.206], [6.467, 10.111, 8.012], [6.127, 2.439, 3.098], [9.48, 2.642, 7.244], [1.539, 2.178, 9.102], [6.537, 8.403, 0.121], [3.29, 4.663, 8.703], [8.213, 3.556, 10.104], [9.329, 10.325, 6.987]], "O": [[10.015, 5.381, 3.561], [7.072, 10.005, 9.791], [2.245, 8.644, 9.491], [4.744, 1.31, 9.956], [3.056, 0.186, 5.418], [7.778, 9.256, 7.048], [10.426, 10.609, 0.402], [8.883, 5.481, 6.153], [7.514, 3.672, 3.388], [5.601, 6.915, 10.114], [9.825, 7.844, 5.541], [8.422, 7.908, 10.548], [4.229, 3.44, 7.701], [5.193, 3.328, 1.495], [1.35, 9.983, 3.414], [6.466, 3.858, 9.468], [1.072, 5.182, 6.238], [9.188, 3.017, 5.468], [6.058, 0.826, 1.971], [7.216, 8.545, 4.538], [1.9, 2.191, 0.243], [3.818, 5.158, 10.402], [3.519, 5.002, 5.103], [8.292, 1.9, 0.26], [6.933, 1.168, 4.48], [3.231, 0.952, 2.338], [0.185, 6.815, 8.92], [1.7, 8.32, 6.71], [4.49, 7.558, 5.451], [0.039, 5.018, 0.954], [2.547, 7.216, 1.5], [10.496, 7.783, 1.757], [1.481, 6.97, 4.3], [7.951, 4.939, 0.717], [8.685, 10.374, 2.388], [5.633, 0.987, 7.325], [0.396, 1.791, 7.724], [10.321, 9.54, 8.316], [4.659, 2.866, 4.105], [10.08, 2.328, 2.37], [8.338, 1.2, 7.561], [4.955, 9.332, 3.584], [6.781, 8.282, 2.001], [1.607, 4.012, 8.788], [10.365, 0.132, 5.552], [4.56, 9.089, 0.295], [1.483, 2.07, 4.608], [6.873, 6.59, 7.602], [2.086, 4.38, 2.771], [6.719, 3.756, 6.225], [3.406, 6.39, 8.006], [9.141, 3.983, 8.531], [6.934, 6.029, 4.658], [5.119, 5.947, 2.298], [4.844, 9.147, 7.853], [2.83, 1.027, 8.261]], "Zn": [[0.193, 5.12, 8.054], [1.878, 3.904, 4.785], [5.185, 7.232, 7.973], [7.109, 4.735, 7.849], [9.214, 9.565, 9.884], [10.148, 1.766, 4.309], [1.012, 3.307, 1.486], [4.03, 4.422, 3.063], [1.592, 0.908, 6.45], [8.728, 8.353, 1.912], [6.998, 1.824, 6.227], [4.298, 10.083, 1.924], [0.737, 9.557, 1.706], [4.81, 3.742, 5.811], [0.675, 9.011, 4.949], [6.501, 1.089, 0.092], [3.744, 2.118, 0.891], [9.764, 6.472, 10.568], [4.206, 9.451, 5.855], [9.032, 4.244, 2.282], [3.607, 10.063, 9.274]], "Zr": [[6.913, 10.184, 3.402], [3.463, 7.312, 10.46], [2.717, 6.68, 5.953], [1.036, 6.189, 2.405], [7.908, 7.364, 6.041], [5.805, 4.999, 0.531], [5.687, 7.31, 3.685]]}}, "run_times": ["melt and quench on the learned potential PET-MAD-S 1.6 (with VASP's single points, to correct its pressure), 6 runs (98 to 102 atoms): 2,229 to 4,253 s each on 16 vCPUs (AMD EPYC, Intel Xeon).", "r²SCAN+rVV10 relaxation in VASP, 6 runs (98 to 102 atoms): 462 to 1,704 s each on 16 vCPUs (AMD EPYC, Intel Xeon).", "r²SCAN response to a field in VASP, 4 runs (98 to 102 atoms): 1,896 to 3,205 s each on 16 vCPUs (AMD EPYC).", "r²SCAN+rVV10 force constants in VASP, 4 runs (98 to 102 atoms): 1,311 to 3,111 s each on 16 vCPUs (AMD EPYC).", "r²SCAN+rVV10 elastic constants in VASP, 6 runs (98 to 102 atoms): 2,142 to 3,179 s each on 16 vCPUs (AMD EPYC).", "HSE06 levels in VASP, 4 runs (98 to 102 atoms): 279 to 417 s each on 16 vCPUs (AMD EPYC, Intel Xeon).", "r²SCAN optical spectrum in VASP, 4 runs (98 to 102 atoms): 1,220 to 2,625 s each on 16 vCPUs (AMD EPYC, Intel Xeon)."]}